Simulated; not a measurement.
{"formula": "GaRh2Se4", "space_group": "Fd-3m", "property": "plasma frequency and Fermi velocity", "method": {"name": "r²SCAN", "program": "The DFT code and BoltzTraP2 26.3.1", "known_error": "In our tests on 28 metals, its plasma frequencies missed the measured ones by 13% in the median and were mostly too high, most of all in the magnets Fe and FeSn, at 1.7 and 2.6 times the measured."}, "notes": ["BoltzTraP2 interpolated the bands from 172 irreducible k-points. The sums over the Fermi surface are at 300 K, without spin–orbit coupling. The plasma frequency is Drude's, unscreened. All electrons are taken to have one mean free path λ, which isn't calculated. Correlations that make electrons heavier are left out."], "structure": {"origin_choice": 2, "cell": {"a": 10.596}, "sites": [["Ga", "8a", 0.125, 0.125, 0.125], ["Rh", "16d", 0.5, 0.5, 0.5], ["Se", "32e", 0.2645, 0.2645, 0.2645]], "relaxed_in": "r²SCAN", "starting_structure": "a calculated one from the Alexandria database"}, "values": {"plasma_frequency_eV": 1.67, "rms_fermi_velocity_1e5_m_per_s": 3.64, "resistivity_times_mean_free_path_1e-16_ohm_m2": 66.3}, "ground_state": {"method": "r²SCAN", "program": "dft", "energy_above_hull_meV_per_atom": 48, "magnetic_order": "none"}, "notes_on_the_results": {"notes": ["On their own k-mesh, these sums have 0.17 states per eV and atom at the Fermi level."]}, "run_times": {"this_property": ["r²SCAN single point with band energies, 2 runs (14 atoms, 6×6×6 k-mesh): 15 s (bands at 20 k-points) and 25 s (bands at 35 k-points) on 4 vCPUs (Intel Xeon).", "r²SCAN single point with band energies, 5 runs (14 atoms, 6×6×6 k-mesh): from 19 s (bands at 172 k-points) to 70 s (bands at 320 k-points) on 16 vCPUs (Intel Xeon), summing to 3.1 min.", "BoltzTraP2, band interpolation and Boltzmann transport, 4 runs (14 atoms, 4 bands): from 2 s (20 irreducible k-points) to 3 s (172 irreducible k-points) on 4 vCPUs (AMD EPYC), summing to 9 s.", "Together these used 53 vCPU-minutes."]}}